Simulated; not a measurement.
{"formula": "LaAg", "space_group": "Pnma", "property": "electric field gradients and quadrupole couplings", "method": {"name": "r²SCAN", "program": "dft", "known_error": "In our tests on 74 crystals, 83 quadrupole couplings of various elements lay typically 10% from the measured ones, and within 25% four times in five, though small ones can be far off."}, "notes": ["The gradients are for atoms at rest. Vzz is the tensor's principal value of largest size. A coupling is the size of eQVzz/h, for the isotope's tabulated quadrupole moment Q (Stone, IAEA, INDC(NDS)-0833, 2021)."], "caution": "Some of these results are doubtful; see the notes after them.", "values": {"sites": {"La": {"Vzz_1e21_V_per_m2": 8.61, "asymmetry": 0.01, "Vzz_axis": "towards a neighbouring Ag", "isotope": "139La", "quadrupole_coupling_size_MHz": 42.9, "highest_NQR_line_MHz": 9.19}, "Ag": {"Vzz_1e21_V_per_m2": -8.52, "asymmetry": 0.07}}}, "structure": {"cell": {"a": 7.761, "b": 4.964, "c": 5.952}, "sites": [["La", "4c", 0.1807, 0.25, 0.1313], ["Ag", "4c", 0.0373, 0.25, 0.631]], "relaxed_in": "r²SCAN", "starting_structure": "a calculated one from the Open Quantum Materials Database"}, "ground_state": {"method": "r²SCAN", "program": "dft", "energy_above_hull_meV_per_atom": 0, "magnetic_order": "none"}, "notes_on_the_results": {"notes": ["Among the atoms of La, Vzz lies along 2 different directions.", "At Ag, a coarser mesh of k-points may change the gradient by up to a quarter, or by 0.04 × 10²¹ V/m² where it is small."]}, "run_times": {"this_property": ["r²SCAN single point with electric field gradients, 2 runs (8 atoms): 9 s (840 k-points) and 18 s (1,680 k-points) on 16 vCPUs (AMD EPYC)."]}}